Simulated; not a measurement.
{"formula": "Rb2LaPmSe4", "space_group": "P2/m", "property": "orbital make-up of the electronic states", "method": {"name": "r²SCAN+rVV10, with Löwdin's projections of the states", "program": "our DFT code", "known_error": "In our tests on 61 crystals, our DFT code and VASP agreed within 0.05 eV on a centre and 1 point on a share nine times in ten, but another choice of orbitals often changes a share by 10 to 60% of itself, and typically moves a centre by 0.1 eV, or by 0.3 for an early metal's d and 0.7 for a metal's p."}, "notes": ["Our DFT code projects the states on free atoms' orbitals, made orthogonal by Löwdin's method, and our own script averages over energy, so counts and shares are approximate.", "A shell's centre is the mean energy of the middle 80% of its filled states, over all its element's atoms, and its marks are the means around their 10% and 90% points. Its count includes its share of the bonds, so a formally empty shell has one too.", "Energies are from the valence-band top, and states are counted down to −12 eV, or −17 for Rb 4p, La 5d, Pm 5d and Se 4p. A shell may have gaps between its marks, so its centre is a mean and needn't be a level. Weight in a distant band can pull a mark far out, and the centre too.", "The shares of the highest filled and the lowest empty state are means over any states that are degenerate with them. Those within 0.3 eV can differ, since a flatter band nearby can outweigh that state.", "The rest of the states lies in shells that aren't named, such as most elements' outer s, or in no orbital, as between the atoms. Most metals' empty p shells aren't projected on, so their neighbours' counts and shares take in part of that weight.", "The d shells of La and Pm are wide enough to take in part of the neighbours' states, so their weight in the filled states can be too high.", "The f shell of La is empty in the free atom, so its count is mixed in from other states, and its weight in the filled states depends much on the projection.", "These states are calculated without spin–orbit coupling, which would split Rb 4p and Se 4p.", "The remaining notes are on the crystal's structure and ground state.", "Pm is calculated as trivalent, with its 4f electrons held in the core, so their moment and levels are left out. Its PAW file is pslibrary's, regenerated with an added f projector that was set by agreement with VASP.", "The gap in r²SCAN+rVV10 is usually too narrow, but the 4f levels that are left out, above all Pr's and Tb's, can really lie inside a wide gap, and make the real one narrower still."], "structure": {"cell": {"a": 7.574, "b": 4.372, "c": 8.291, "beta": 107.71}, "sites": [["Rb", "1a", 0, 0, 0], ["Rb", "1e", 0.5, 0.5, 0], ["La", "1f", 0, 0.5, 0.5], ["Pm", "1g", 0.5, 0, 0.5], ["Se", "2m", 0.2403, 0, 0.7045], ["Se", "2n", 0.2709, 0.5, 0.2973]], "relaxed_in": "r²SCAN+rVV10", "starting_structure": "a calculated one from the Alexandria database"}, "values": {"filled_shells": {"Rb 4p": {"electrons_per_atom": 6.0, "centre_eV": -10.19, "lower_mark_eV": -10.6, "upper_mark_eV": -10.0}, "La 5d": {"electrons_per_atom": 1.7, "centre_eV": null, "lower_mark_eV": null, "upper_mark_eV": -0.9}, "La 4f": {"electrons_per_atom": 0.2, "centre_eV": -0.69, "lower_mark_eV": -3.3, "upper_mark_eV": -0.2}, "Pm 5d": {"electrons_per_atom": 1.8, "centre_eV": null, "lower_mark_eV": null, "upper_mark_eV": -0.9}, "Se 4p": {"electrons_per_atom": 4.9, "centre_eV": -1.19, "lower_mark_eV": -2.1, "upper_mark_eV": -0.4}}, "shares_within_0.3_eV_of_the_valence_band_top_percent": {"Se 4p": 92, "La 4f": 3, "La 5d": 1, "Pm 5d": 1, "the rest": 3}, "shares_within_0.3_eV_of_the_conduction_band_bottom_percent": {"Pm 5d": 40, "La 5d": 34, "Se 4p": 8, "La 4f": 2, "the rest": 17}, "shares_of_the_highest_filled_state_percent": {"Se 4p": 94, "La 4f": 4, "the rest": 2}, "shares_of_the_lowest_empty_state_percent": {"Pm 5d": 45, "La 5d": 31, "Se 4p": 7, "the rest": 17}}, "ground_state": {"method": "r²SCAN+rVV10", "program": "our DFT code", "energy_above_hull_meV_per_atom": 2, "magnetic_order_without_4f_moments": "none"}, "notes_on_the_results": {"notes": ["Part of La 5d lies far down, among the s bands, which pull its lower mark down to −10.3 eV, and can pull its centre too, which comes out at −2.29 eV, so neither is given as a value.", "Part of Pm 5d lies far down, among the s bands, which pull its lower mark down to −9.7 eV, and can pull its centre too, which comes out at −2.17 eV, so neither is given as a value.", "The highest energy at which Rb 4p holds most of the states is −9.80 eV, and the next band begins 7.05 eV above that."]}, "run_times": {"this_property": ["Our DFT code, r²SCAN+rVV10 single point with density of states (8 atoms, 96 k-points, 728-point k-mesh for the density of states): 31 s on 16 vCPUs (Intel Xeon)."]}}